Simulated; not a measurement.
{"formula": "NbRhGe", "space_group": "F-43m", "property": "lattice thermal conductivity", "of": {"temperature_K": 600}, "method": {"name": "the phonons' Boltzmann equation with three-phonon, four-phonon and isotope scattering, and wave-like tunnelling between branches, on forces from r²SCAN", "program": "The DFT code, phono3py 4.13 and FourPhonon 1.3, with our own scripts for the force constants", "known_error": "In our test of r²SCAN near 300 K on 44 crystals that are bonded in three dimensions, it lay typically 13% above single crystals' measured values and 50% above polycrystals', and one in ten was off by a factor of 2."}, "notes": ["The conductivity is a mean over directions, for the perfect lattice as it is at 0 K, whether or not that survives to this temperature.", "The force constants were fitted to the forces in 78 randomly displaced supercells, with Born charges found by perturbation theory with r²SCAN.", "The strongest bonds set the cubic forces' share, which says little of a loosely held atom.", "The carriers' medians are weighted by the heat that each mode carries, and that of the free path needn't be the product of the other two. These medians follow whichever modes still carry the heat, so more scattering can raise them.", "Branches are counted from the lowest at each wavevector.", "The phonons' mesh has 4,913 wavevectors, and a listed mode's share of the heat is that of all its equivalent wavevectors together. The modes nearest Γ also stand for the longer waves that the mesh misses, so their shares, and those of the lowest frequencies, depend on the mesh.", "Tunnelling between branches is in the conductivity, and is left out of the shares of the heat and of the medians.", "The grains' walls are taken to scatter every phonon.", "The crystal is taken as perfectly ordered, and any mixing of its elements on one kind of site, as in a solid solution, would usually lower the conductivity, and greatly if their masses differ widely.", "Wavevectors q are in the reciprocal axes of the conventional cell.", "The remaining notes are on the crystal's structure and ground state.", "In an intermetallic compound, boride, carbide or silicide of a transition metal, the gap in r²SCAN can be too wide as well as too narrow."], "caution": "The crystal's structure or ground state is in some doubt; see the notes after the results.", "structure": {"cell": {"a": 5.94}, "sites": [["Nb", "4a", 0, 0, 0], ["Rh", "4c", 0.25, 0.25, 0.25], ["Ge", "4b", 0.5, 0.5, 0.5]], "relaxed_in": "r²SCAN", "starting_structure": "a guess, made by putting other elements into a known structure and scaling its cell"}, "values": {"conductivity_W_per_m_K": 17, "isotopically_pure_conductivity_W_per_m_K": 17, "conductivity_in_100_nm_grains_W_per_m_K": 11, "frequency_below_which_heat_is_carried_in_100_nm_grains_cm-1": {"50%": 119, "90%": 190}, "percent_of_heat_by_the_lowest_three_branches_in_100_nm_grains": 82, "lattice_thermal_diffusivity_mm2_per_s": 7.2, "isochoric_heat_capacity_MJ_per_m3_K": 2.33, "heat_carriers": {"median_free_path_nm": 32, "median_speed_km_per_s": 2.8, "median_lifetime_ps": 8.7, "percent_of_heat_capacity_that_carries_half_the_heat": 3.9}, "frequency_below_which_heat_is_carried_cm-1": {"50%": 105, "90%": 183}, "percent_of_heat_by_frequency_cm-1": {"0 to 25": 7, "25 to 50": 13, "50 to 75": 12, "75 to 100": 14, "100 to 125": 17, "125 to 150": 14, "150 to 175": 10, "175 to 200": 7, "200 to 225": 3, "over 225": 3}, "percent_of_heat_by_branch": {"1": 27, "2": 25, "3": 35, "4": 5, "5": 2, "6": 4, "7 to 9": 3}, "modes_that_carry_the_most_heat": [{"branch": 3, "at": "q = (1/17, 1/17, 1/17)", "equivalent_wavevectors": 8, "frequency_cm-1": 35, "speed_km_per_s": 6.0, "lifetime_ps": 62, "percent_of_heat": 3.2}, {"branch": 3, "at": "q = (3/17, 1/17, 1/17)", "equivalent_wavevectors": 24, "frequency_cm-1": 63, "speed_km_per_s": 5.7, "lifetime_ps": 25, "percent_of_heat": 2.4}, {"branch": 2, "at": "q = (1/17, 1/17, 1/17)", "equivalent_wavevectors": 8, "frequency_cm-1": 16, "speed_km_per_s": 2.8, "lifetime_ps": 190, "percent_of_heat": 2.1}, {"branch": 1, "at": "q = (1/17, 1/17, 1/17)", "equivalent_wavevectors": 8, "frequency_cm-1": 16, "speed_km_per_s": 2.8, "lifetime_ps": 190, "percent_of_heat": 2.1}, {"branch": 3, "at": "q = (2/17, 2/17, 0)", "equivalent_wavevectors": 12, "frequency_cm-1": 55, "speed_km_per_s": 5.8, "lifetime_ps": 32, "percent_of_heat": 1.8}, {"branch": 3, "at": "q = (2/17, 0, 0)", "equivalent_wavevectors": 6, "frequency_cm-1": 37, "speed_km_per_s": 5.5, "lifetime_ps": 58, "percent_of_heat": 1.7}, {"branch": 3, "at": "q = (5/17, 3/17, 1/17)", "equivalent_wavevectors": 48, "frequency_cm-1": 110, "speed_km_per_s": 5.1, "lifetime_ps": 9.7, "percent_of_heat": 1.3}, {"branch": 3, "at": "q = (4/17, 2/17, 0)", "equivalent_wavevectors": 24, "frequency_cm-1": 84, "speed_km_per_s": 5.4, "lifetime_ps": 14, "percent_of_heat": 1.2}], "heat_capacity_weighted_anharmonic_linewidth_percent_of_frequency": 0.55, "cubic_forces_at_classical_thermal_displacements_percent_of_harmonic": 17, "four_phonon_percent_of_heat_carrying_phonons_scattering": 10, "tunnelling_percent_of_conductivity": 1}, "ground_state": {"method": "r²SCAN", "program": "dft", "energy_above_hull_meV_per_atom": 7, "magnetic_order": "none"}, "notes_on_the_results": {"notes": ["The conductivity would be 14% higher without four-phonon scattering, and 4% lower in the relaxation-time approximation.", "Our own correction for the longest sound waves, which phono3py's mesh samples poorly, gives 6% of the conductivity.", "By the fitted force constants, the lowest optical mode at Γ is 201 cm⁻¹, with 66% of its kinetic energy on Ge and 32% on Nb; and the lowest mode of the waves that double the cell, at L, is 112 cm⁻¹, moving the atoms mostly across the wavevector, with 51% of its kinetic energy on Rh, 27% on Nb and 22% on Ge. A mode can be low because its atoms are heavy, so these shares needn't show which atom is held most loosely.", "A separate calculation of its harmonic spectrum, by frozen waves, found no imaginary mode at its own wavevectors.", "The remaining notes are on the crystal's structure and ground state.", "The crystal lies 7 meV per atom above another structure of this formula, one from the Materials Project in space group Pnma."]}, "run_times": {"this_property": ["Drawing of randomly displaced supercells: 1 s on 4 vCPUs (Intel Xeon).", "r²SCAN single point, 78 runs: from 14 s (18 atoms, 18 k-points) to 40 s (30 atoms, 18 k-points) on 4 vCPUs (AMD EPYC), summing to 34 min.", "r²SCAN single point, 4 runs (30 atoms): from 17 s (36 k-points) to 25 s (48 k-points) on 16 vCPUs (AMD EPYC), summing to 85 s.", "r²SCAN DFPT permittivity and Born charges with their ground state (3 atoms, 432 k-points, 1,024-point k-mesh for the density and further k-points of its own for the field's response): 26 s on 4 vCPUs (AMD EPYC).", "phono3py and FourPhonon, phonon Boltzmann transport with three-phonon scattering and randomly sampled four-phonon processes, after a fit of force constants to given forces (3 atoms, 4,913 three-phonon q-points): 1.7 min on 16 vCPUs (AMD EPYC).", "Together these used 3.1 vCPU-hours."]}}